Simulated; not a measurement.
{"formula": "SrIF", "space_group": "P4/nmm", "property": "effective masses", "method": {"name": "r²SCAN+rVV10 without spin–orbit coupling or phonons, as the bare bands' conductivity masses, averaged over each edge's carriers at 300 K", "program": "The DFT code and BoltzTraP2 26.3.1", "known_error": "In our tests against HSE06 with spin–orbit coupling, r²SCAN's mean masses were 8% off for the electrons of 12 semiconductors and 13% off for the holes of nine, which were mostly too light."}, "notes": ["A carrier's mass is the harmonic mean over directions.", "The distance to the next band is the least at one k-point, among the states within 0.1 eV of the edge.", "Spin–orbit coupling on its heavy atoms can change the masses markedly.", "Spin–orbit coupling splits a degenerate valence top, and can make the holes' density-of-states mass lighter.", "The remaining notes are on the crystal's structure and ground state.", "The gap of a halide in r²SCAN+rVV10 is typically 25 to 35% too narrow, by our tests.", "With spin–orbit coupling a gap in r²SCAN+rVV10 is usually too narrow, so it needn't be nearer the real one than the gap without."], "caution": "The crystal's structure or ground state is in some doubt; see the notes after the results.", "values": {"electron_mass_mₑ": 0.61, "electron_masses_by_direction_mₑ": {"in the ab plane": 0.58, "along c": 0.69}, "electron_density_of_states_mass_mₑ": 0.8, "effective_density_of_conduction_states_at_300_K_per_cm3": 1.8e+19, "conduction_bottom_at": "Γ", "distance_to_the_next_conduction_band_eV": 0.0, "hole_mass_mₑ": 1.4, "hole_masses_by_direction_mₑ": {"in the ab plane": 0.93, "along c": 28}, "hole_density_of_states_mass_mₑ": 5.7, "effective_density_of_valence_states_at_300_K_per_cm3": 3.4e+20, "valence_top_at": "Γ", "distance_to_the_next_valence_band_eV": 0.0}, "structure": {"origin_choice": 2, "cell": {"a": 4.245, "c": 8.784}, "sites": [["Sr", "2c", 0.25, 0.25, 0.1505], ["I", "2c", 0.25, 0.25, 0.6682], ["F", "2a", 0.75, 0.25, 0]], "relaxed_in": "r²SCAN+rVV10", "starting_structure": "a calculated one from the Materials Project"}, "ground_state": {"method": "r²SCAN+rVV10", "program": "dft", "energy_above_hull_meV_per_atom": 0, "magnetic_order": "none"}, "notes_on_the_results": {"notes": ["Two bands meet at the valence top, to within 5 meV.", "The remaining notes are on the crystal's structure and ground state.", "Learned potentials relaxed some other structures of this formula and put them higher, and DFT didn't calculate them, so one may still be lower."]}, "run_times": {"this_property": ["r²SCAN+rVV10 single point with band energies, 2 runs (6 atoms, 64 k-points): 6 s (bands at 1 k-point) and 8 s (bands at 50 k-points) on 4 vCPUs (AMD EPYC).", "r²SCAN+rVV10 single point with band energies, 5 runs (6 atoms, 64 k-points): from 6 s (bands at 249 k-points) to 10 s (bands at 183 k-points) on 16 vCPUs (AMD EPYC), summing to 36 s.", "BoltzTraP2, band interpolation and Boltzmann transport (6 atoms, 8 bands, 709 irreducible k-points): 32 s on 4 vCPUs (Intel Xeon).", "Together these used 13 vCPU-minutes."]}}